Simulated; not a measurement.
{"formula": "CaPaMo2O8", "space_group": "I-4", "property": "Bader charges", "method": {"name": "r²SCAN+U (U = 2.7 eV on Mo), with Bader's analysis of the density", "program": "our DFT code", "known_error": "In our tests on over 100 crystals, our DFT code's and VASP's mean charges of an element differed by 0.01 e in the median, and by about 0.3 e at most, in perchlorates, where our DFT code's match a calculation with all the electrons."}, "notes": ["Sites are numbered by element in the order of the structure's list, and are given only where an element's atoms differ by 0.05 e or more.", "A Bader charge is not an oxidation state: in a salt it's usually smaller, and in an alloy it also counts how the atoms share the space.", "Our own script averages the atoms' charges, and gives any maximum of the density on a bond between two like atoms of a non-metal or metalloid to those atoms.", "The values leave out spin–orbit coupling.", "The remaining notes are on the crystal's structure and ground state.", "Few compounds of Pa have been made, so a missing competing phase is likelier than usual.", "The gap in r²SCAN+U may be too narrow, but a U on Mo or W can also open a gap in a crystal that is really a metal.", "r²SCAN+U can choose the wrong magnetic order, or give one to a crystal that really has none."], "structure": {"cell": {"a": 5.202, "c": 10.913}, "sites": [["Ca", "2a", 0, 0, 0], ["Pa", "2c", 0, 0.5, 0.25], ["Mo", "2b", 0, 0, 0.5], ["Mo", "2d", 0, 0.5, 0.75], ["O", "8g", 0.1857, 0.2401, 0.4098], ["O", "8g", 0.2008, 0.7584, 0.8364]], "relaxed_in": "r²SCAN+U (U = 2.7 eV on Mo)", "starting_structure": "a calculated one from the Alexandria database"}, "values": {"mean_charges_e": {"Ca": 1.62, "Pa": 3.02, "Mo": 2.46, "O": -1.19}, "charges_of_unlike_sites_e": {"Mo1": 2.59, "Mo2": 2.33}, "mean_basin_volumes_Å3": {"Ca": 10.7, "Pa": 14.9, "Mo": 10.9, "O": 12.5}}, "ground_state": {"method": "r²SCAN+U", "program": "our DFT code", "energy_above_hull_meV_per_atom": 134, "magnetic_order": "ferromagnetic"}, "run_times": {"this_property": ["Our DFT code, r²SCAN+U single point with Bader charges (12 atoms, 256 k-points, spin-polarised): 2.0 min on 4 vCPUs (Intel Xeon)."]}}